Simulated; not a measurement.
{"formula": "CuAg2In2", "space_group": "C2/c", "property": "electric field gradients and quadrupole couplings", "method": {"name": "r²SCAN", "program": "dft", "known_error": "In our tests on 74 crystals, 83 quadrupole couplings of various elements lay typically 10% from the measured ones, and within 25% four times in five, though small ones can be far off."}, "notes": ["The gradients are for atoms at rest. Vzz is the tensor's principal value of largest size. A coupling is the size of eQVzz/h, for the isotope's tabulated quadrupole moment Q (Stone, IAEA, INDC(NDS)-0833, 2021).", "Spin–orbit coupling is left out, which can move the gradients at and beside In. In our tests it moved some heavy elements' by next to nothing, and Bi's in Bi₂Se₃ by over half."], "caution": "Some of these results are doubtful; see the notes after them.", "structure": {"cell": {"a": 13.007, "b": 5.549, "c": 5.312, "beta": 102.8}, "sites": [["Cu", "4e", 0, 0.0028, 0.25], ["Ag", "8f", 0.1776, 0.1278, 0.1081], ["In", "8f", 0.1079, 0.3611, 0.5595]], "relaxed_in": "r²SCAN", "starting_structure": "a calculated one from the Alexandria database"}, "values": {"sites": {"Cu": {"Vzz_1e21_V_per_m2": 4.12, "asymmetry": 0.17, "Vzz_axis": "along b", "isotope": "63Cu", "quadrupole_coupling_size_MHz": 21.9, "highest_NQR_line_MHz": 11.0}, "Ag": {"Vzz_1e21_V_per_m2": -4.71, "asymmetry": 0.97}, "In": {"Vzz_1e21_V_per_m2": -8.48, "asymmetry": 0.65, "isotope": "115In", "quadrupole_coupling_size_MHz": 158, "highest_NQR_line_MHz": 25.4}}}, "ground_state": {"method": "r²SCAN", "program": "dft", "energy_above_hull_meV_per_atom": 81, "magnetic_order": "none"}, "notes_on_the_results": {"notes": ["By Löwdin's projections, Cu's d orbitals hold 9.80 electrons, and dxy + dx²−y² − (dxz + dyz)/2 − dz² is 0.00, with z along the axis of Vzz. These counts move charge from anions to cations, so they compare only between sites with like neighbours, and to about 0.03 electron. A positive imbalance makes Vzz more positive, but uneven p orbitals, which aren't counted, often outweigh it.", "At Ag and In, a coarser mesh of k-points may change the gradient by up to a quarter, or by 0.04 × 10²¹ V/m² where it is small.", "Where the asymmetry is near 1, Vzz's sign and axis say little."]}, "run_times": {"this_property": ["r²SCAN single point with electric field gradients, 2 runs (10 atoms): 30 s (1,080 k-points) and 53 s (2,352 k-points) on 16 vCPUs (AMD EPYC).", "r²SCAN single point (10 atoms, 540 k-points): 20 s on 16 vCPUs (AMD EPYC).", "Together these used 27 vCPU-minutes."]}}